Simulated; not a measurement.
{"formula": "Zn4V2O9", "space_group": "P2_1", "property": "point defect", "of": {"defect": "interstitial H"}, "method": {"name": "DD-RSH-CAM supercell at one k-point, with the atoms held where r²SCAN left them after a search in PBEsol, and corrected for its size", "program": "Our DFT code for the hybrid's energies, with VASP 6.6.1 for the search and the defect's orbitals, our DFT code for the band gap and the permittivities, and pydefect 0.10.1 for the correction", "known_error": "This sort of defect wasn't checked systematically, but donors' levels deeper than 0.1 eV were 0.4 eV from measured ones on average, and anion vacancies' 0.2 eV. Those checks against measurement, and any on this hybrid's levels in the notes, took its energies from VASP, and weren't repeated with our DFT code's, which are used here."}, "notes": ["Charges from +1 to −1 were calculated, in a supercell of 120 atoms whose images lie 10.4 Å apart. There, at one mean-value k-point, away from Γ, VASP relaxed twelve defect structures with PBEsol, and then, with r²SCAN, the best at each charge that the defect held. A relaxation stops, often at its first step in the second functional, once it is predicted to gain under 4 meV more in the first or 8 meV in the second, and that gain is counted. One that runs out of steps may have up to 50 meV left. The size correction (after Kumagai and Oba) uses a static permittivity of 10.6 to 14.1 by axis.", "Only its likeliest places were calculated, so a lower one may have been missed. Only the nearest neighbours are listed, so longer bonds may be left out.", "The remaining notes are on the crystal's structure and ground state.", "In our tests on thirteen oxides of pentavalent V, the gap in r²SCAN was from 13% narrower than the measured one to 30% wider, and more often wider."], "caution": "Some of these results are doubtful; see the notes after them.", "values": {"host_band_gap_eV": 5.65, "stable_charges": [1, 0], "transition_levels": [{"charges": "+1/0", "above_valence_band_eV": 3.0, "below_conduction_band_eV": 2.65}]}, "structure": {"cell": {"a": 9.668, "b": 8.135, "c": 10.326, "beta": 117.27}, "sites": [["Zn", "2a", 0.0635, 0, 0.2366], ["Zn", "2a", 0.0664, 0.3882, 0.2273], ["Zn", "2a", 0.1936, 0.7517, 0.0823], ["Zn", "2a", 0.2518, 0.0068, 0.7402], ["Zn", "2a", 0.2607, 0.3816, 0.7376], ["Zn", "2a", 0.285, 0.7031, 0.3885], ["Zn", "2a", 0.3976, 0.4536, 0.2069], ["Zn", "2a", 0.4403, 0.0301, 0.2824], ["V", "2a", 0.0425, 0.7037, 0.5565], ["V", "2a", 0.144, 0.1748, 0.0035], ["V", "2a", 0.3598, 0.1894, 0.5202], ["V", "2a", 0.4678, 0.6776, 0.9696], ["O", "2a", 0.0115, 0.1824, 0.0794], ["O", "2a", 0.0581, 0.878, 0.6616], ["O", "2a", 0.0796, 0.5307, 0.6683], ["O", "2a", 0.0716, 0.3144, 0.8707], ["O", "2a", 0.131, 0.1964, 0.6013], ["O", "2a", 0.1377, 0.9768, 0.9455], ["O", "2a", 0.1848, 0.718, 0.5096], ["O", "2a", 0.1863, 0.1892, 0.3658], ["O", "2a", 0.2214, 0.5411, 0.2342], ["O", "2a", 0.2591, 0.8911, 0.2555], ["O", "2a", 0.3205, 0.2277, 0.1486], ["O", "2a", 0.3456, 0.195, 0.8852], ["O", "2a", 0.3461, 0.6294, 0.0454], ["O", "2a", 0.3825, 0.3713, 0.6076], ["O", "2a", 0.3972, 0.0253, 0.6404], ["O", "2a", 0.4154, 0.8555, 0.878], ["O", "2a", 0.4482, 0.5263, 0.8454], ["O", "2a", 0.4987, 0.1765, 0.4597]], "relaxed_in": "r²SCAN", "starting_structure": "a measured one from the Crystallography Open Database"}, "ground_state": {"method": "r²SCAN", "program": "our DFT code", "energy_above_hull_meV_per_atom": 8, "magnetic_order": "none"}, "notes_on_the_results": {"notes": ["VASP then ran DD-RSH-CAM on three of the defect's structures and on the perfect cell, with the atoms held. Those are the states that were stable in r²SCAN or might become so, and the hybrid hasn't tested any other charge. The valence-band top is the perfect cell's highest level, moved by r²SCAN's step from its k-point to the true top, and the gap of 5.6 eV is DD-RSH-CAM's by our DFT code. DD-RSH-CAM's share of exact exchange falls from 100% at short range to 23% at long range, which is the inverse of the crystal's electronic permittivity, and is half way between at 0.4 Å. Where a band edge is made of d levels whose shell isn't full, DD-RSH-CAM's gap can be far too wide: by 1 to 3 eV in the monoxides from MnO to NiO (Liu et al., 2020, J. Phys.: Condens. Matter 32, 015502). In our tests it is 0.7 eV too wide in TiO₂, whose shell is empty, and in LiCoO₂, whose cobalt has no moment, it is 6.5 eV where HSE06 gives 4.2. Our DFT code then ran each of VASP's DD-RSH-CAM supercells again, with its own PAW files, starting from VASP's spins, and sought no other spin. The hybrid's energies and forces, the potentials for its size corrections and the perfect cell's levels are all our DFT code's. VASP's runs give only the shapes and heights of the defect's orbitals, which decide whether a state counts, and the atoms' shares of the spin.", "As the Fermi level rises through the gap, the defect's charge goes from +1 to 0. (+1/0) lies 3.00 eV above the valence-band top and 2.65 eV below the conduction-band bottom. No negative state was found to be stable in the gap.", "Counting from the valence-band top, the study from r²SCAN's energies, in HSE06's gap of 4.0 eV, has (+1/0) at 3.01 eV. That puts (+1/0) 0.98 eV below HSE06's conduction-band bottom.", "At a charge of +1, it has 1 O at 1.04 Å. At a charge of 0, with one unpaired electron and 91% of the atoms' spin on one V, it has 1 O at 1.01 Å.", "At a charge of 0, DD-RSH-CAM leaves a force of 1.2 eV/Å, net of any in the perfect cell, on an atom, so that state might gain up to some tenths of an eV by relaxing."]}, "run_times": {"this_property": ["Our DFT code, r²SCAN DFPT permittivity and Born charges with their ground state (60 atoms, 24 k-points, further k-points of its own for the field's response): 2.0 min on 16 vCPUs (AMD EPYC).", "Our DFT code, RPA@r²SCAN dielectric matrix at one q-point with its ground state (60 atoms, 1 k-point, 3,011 empty bands, 100 eV screening cutoff): 3.2 min on 16 vCPUs (AMD EPYC).", "Our DFT code, DD-RSH-CAM single point (60 atoms, 20 k-points): 16 min on 32 vCPUs (AMD EPYC).", "Our DFT code, DD-RSH-CAM's screened stand-in single point with band energies (60 atoms, 20 k-points, bands at 2 k-points): 72 min on 32 vCPUs (AMD EPYC).", "Our DFT code, r²SCAN single point (60 atoms, 16 k-points): 45 s on 4 vCPUs (Intel Xeon 6975P-C).", "Our DFT code, HSE06 single point with band energies (60 atoms, 20 k-points, bands at 2 k-points): 34 min on 32 vCPUs (AMD EPYC).", "Our DFT code, r²SCAN single point with band energies (60 atoms, 30 k-points, bands at 4 k-points): 80 s on 4 vCPUs (AMD EPYC 9R45).", "Our DFT code, r²SCAN DFPT Γ-point phonons, permittivity and Born charges with their ground state (60 atoms, 24 k-points, further k-points of its own for the field's response): 14 min on 16 vCPUs (AMD EPYC).", "pydefect, finite-size charge corrections, 14 runs: 2 to 4 s each on 4 vCPUs, summing to 40 s.", "pydefect, finite-size charge corrections, 2 runs: 3 to 4 s each on 16 vCPUs (AMD EPYC).", "Our DFT code, DD-RSH-CAM single point of a supercell, 4 runs (1 k-point): from 5.0 min (121 atoms) to 21 min (121 atoms, spin-polarised) on 16 vCPUs (Intel Xeon), summing to 37 min.", "Its runs, timed or not, include those on the perfect crystal, and the semilocal search for the defect's structures."]}}